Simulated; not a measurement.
{"formula": "LaInTe2", "space_group": "Amm2", "property": "Pockels effect", "method": {"name": "r²SCAN perturbation theory for χ⁽²⁾, the Raman tensors and the Born charges, and r²SCAN+rVV10 finite displacements for the vibrations at Γ, in a clamped cell at 0 K and at low optical frequency", "program": "The DFT code, with our own scripts for combining those by Veithen, Gonze and Ghosez's formula", "known_error": "The error of these figures isn't known, since our tests against measurement counted no such run."}, "notes": ["The values leave out spin–orbit coupling."], "caution": "Some of these results are doubtful; see the notes after them.", "structure": {"cell": {"a": 4.653, "b": 4.427, "c": 12.048}, "sites": [["La", "2a", 0, 0, 0], ["In", "2b", 0.5, 0, 0.1981], ["Te", "2a", 0, 0, 0.7104], ["Te", "2b", 0.5, 0, 0.4344]], "relaxed_in": "r²SCAN+rVV10", "starting_structure": "a calculated one from the Alexandria database"}, "values": {"largest_r_pm_per_V": null, "largest_n3r_pm_per_V": null, "largest_n3r_over_the_permittivity_along_the_field_pm_per_V": null}, "ground_state": {"method": "r²SCAN+rVV10", "program": "dft", "energy_above_hull_meV_per_atom": 0, "magnetic_order": "none"}, "notes_on_the_results": {"notes": ["This run failed a check, so its figures are only in these notes, as calculated, and aren't given as values. In r²SCAN+rVV10 the least direct gap is only 0.51 eV, under our limit of 0.7 eV, below which a response of third order depends strongly on the gap, and may not be converged. A polar vibration, at 13 cm⁻¹, is too near zero to tell whether the crystal would distort, since for such a vibration a real frequency under 20 cm⁻¹ can't be told from an imaginary one. That vibration's kinetic energy is 75% In, 14% La and 11% Te. The polar vibrations' springs are so weak, above all that of the one at 13 cm⁻¹, that an error of 0.06 eV/Å² in the force constants could change the result by more than a quarter.", "The electrons' response keeps r²SCAN's own gap, which is about 0.7 eV on its k-mesh, though a mesh can miss the band edges. The cell is clamped, as above its acoustic resonances, so the part that a piezoelectric strain adds is left out.", "r in pm/V, with its electrons' and its ions' parts in brackets, and x, y and z along a, b and c: r₄₂ = +26.4 (−1.15, +27.5), r₃₃ = +5.75 (+1.67, +4.08), r₂₃ = −3.02 (−0.80, −2.22), r₁₃ = −2.96 (−0.64, −2.31), r₅₁ = +0.05 (−1.26, +1.31), and symmetry gives the rest.", "The largest coefficient for any polarisation of the light and direction of the field is 26.4 pm/V, for light polarised at θ = 45° from z and φ = 90° from x, and a field at θ = 87° from z and φ = 90° from x. The clamped permittivity along that field is 320.", "Of that coefficient, taken as positive, the electrons give −1.13 pm/V and the ions +27.5. The ions' largest part comes from the vibration at 13 cm⁻¹ (+27.3 pm/V, with its kinetic energy 75% on In, 14% on La and 11% on Te). With the force constants stiffer by an assumed error of 0.06 eV/Å², the largest r would be about 14.6 pm/V. With them as much softer, it could change far more.", "The electrons' refractive index n at low frequency is 5.086 for light polarised along a, 4.363 along b and 3.637 along c. A field E changes the refractive index n by −n³rE/2.", "The product n³r reaches 1686 pm/V, for about the same light and field as r.", "The ratio of n³r to the clamped permittivity along the field reaches 19.8 pm/V, for light polarised along a and a field along c. There n is 5.086, the clamped permittivity is 19.7, and r is 2.96 pm/V, of which the electrons give +0.64 pm/V and the ions +2.31. The ions' largest parts come from the vibrations at 96 cm⁻¹ (+1.38 pm/V, with its kinetic energy 78% on Te and 21% on In) and 118 cm⁻¹ (+1.20 pm/V, with 66% on La and 33% on Te).", "The remaining notes are on the crystal's structure and ground state.", "In r²SCAN+rVV10, a gap as narrow as this crystal's is often half the real one, or less."]}, "run_times": {"this_property": ["r²SCAN DFPT Raman tensors and χ⁽²⁾ with their ground state (4 atoms, 5×5×5 k-mesh, 4,352-point k-mesh for the density and further k-points of its own for the field's response): 34 min on 16 vCPUs (AMD EPYC).", "r²SCAN+rVV10 finite-difference Γ-point phonons with their ground state, 2 runs (4 atoms): 39 s (324 k-points) and 2.0 min (1,200 k-points) on 16 vCPUs (AMD EPYC).", "r²SCAN DFPT permittivity and Born charges with their ground state (4 atoms, 324 k-points, further k-points of its own for the field's response): 35 s on 16 vCPUs (AMD EPYC).", "Together these used 10 vCPU-hours."]}}